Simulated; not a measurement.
{"formula": "NaLa5Se8", "space_group": "I-4", "property": "effective masses", "method": {"name": "r²SCAN+rVV10 without spin–orbit coupling or phonons, as the bare bands' conductivity masses, averaged over each edge's carriers at 300 K", "program": "The DFT code and BoltzTraP2 26.3.1", "known_error": "In our tests against HSE06 with spin–orbit coupling, r²SCAN's mean masses were 8% off for the electrons of 12 semiconductors and 13% off for the holes of nine, which were mostly too light."}, "notes": ["A carrier's mass is the harmonic mean over directions.", "The distance to the next band is the least at one k-point, among the states within 0.1 eV of the edge.", "Spin–orbit coupling splits a degenerate valence top, and can make the holes' density-of-states mass lighter.", "The remaining notes are on the crystal's structure and ground state.", "The gap in r²SCAN+rVV10 is typically 20 to 30% too narrow, by our tests."], "values": {"electron_mass_mₑ": 0.77, "electron_masses_by_direction_mₑ": {"in the ab plane": 0.67, "along c": 1.1}, "electron_density_of_states_mass_mₑ": 0.73, "effective_density_of_conduction_states_at_300_K_per_cm3": 1.6e+19, "conduction_bottom_at": "Γ", "distance_to_the_next_conduction_band_eV": 0.15, "hole_mass_mₑ": 1.1, "hole_masses_by_direction_mₑ": {"in the ab plane": 0.82, "along c": 4.2}, "hole_density_of_states_mass_mₑ": 4.4, "effective_density_of_valence_states_at_300_K_per_cm3": 2.3e+20, "valence_top_at": "Γ", "distance_to_the_next_valence_band_eV": 0.0}, "structure": {"cell": {"a": 9.046, "c": 9.065}, "sites": [["Na", "2a", 0, 0, 0], ["La", "2c", 0, 0.5, 0.25], ["La", "8g", 0.1294, 0.2522, 0.6291], ["Se", "8g", 0.0736, 0.3246, 0.9522], ["Se", "8g", 0.0755, 0.1791, 0.3095]], "relaxed_in": "r²SCAN+rVV10", "starting_structure": "a calculated one, made by putting other elements into a structure from the Materials Project or the Crystallography Open Database and relaxing it with the learned potential PET-OMat"}, "ground_state": {"method": "r²SCAN+rVV10", "program": "dft", "energy_above_hull_meV_per_atom": 0, "magnetic_order": "none"}, "notes_on_the_results": {"notes": ["Two bands meet at the valence top, to within 5 meV."]}, "run_times": {"this_property": ["r²SCAN+rVV10 single point with band energies, 6 runs (14 atoms, 3×3×3 k-mesh): from 9 s (bands at 32 k-points) to 1.7 min (bands at 257 k-points) on 16 vCPUs, summing to 5.8 min.", "r²SCAN+rVV10 single point with band energies (14 atoms, 3×3×3 k-mesh, bands at 1 k-point): 12 s on 4 vCPUs (Intel Xeon).", "BoltzTraP2, band interpolation and Boltzmann transport (14 atoms, 9 bands, 733 irreducible k-points): 24 s on 4 vCPUs (AMD EPYC).", "Together these used 96 vCPU-minutes."]}}